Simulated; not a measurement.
{"property": "formation energy and charge levels of a defect in a 2D semiconductor or insulator", "host": "monolayer WS₂ (2H)", "formula": "WS2", "defect": "Ru on a site of S", "symbol": "Ru_S", "series": ["Atoms on a site of S, in monolayer WS₂, with what is put in changing", "Monolayers with Ru on the site of an anion, with the host changing"], "method": "Plane-wave PAW DFT in our DFT code, on a free-standing monolayer that repeats only in its plane, with no symmetry and no vibrations. r²SCAN+rVV10 made 70 rough relaxations in a cell of 48 sites at one k-point, from different sites, remade bonds, random moves and net spins, and from the lowest neutral shapes among 120 relaxations in the learned potential PET-MAD and in another. r²SCAN+rVV10 relaxed the lowest few at each charge in the main cell of 108 sites at Γ, and HSE06, which has no dispersion here, relaxed the lowest few of those, and each charge's shape at the next. r²SCAN+rVV10 also tried HSE06's lowest. rev-vdW-DF2 relaxed only r²SCAN+rVV10's lowest, or failing that HSE06's. Each of these three functionals has its own lattice, which is held. Forces were brought under 0.025 eV/Å. The charges from −2 to +2 were tried. The screened hybrid is a single point on HSE06's structure. It is r²SCAN with a share of exact exchange that follows the sheet's calculated screening, from 7% at short range to 100% at long range. Spin–orbit coupling is only in the values that name it, which are single points with any moment along the normal. Each listed charge's lowest state in the main cell was tested by our DFT code's search for lower electronic states. A charged cell is corrected to a lone defect by our own form of the dielectric-slab correction (after Komsa and others, Phys. Rev. X 4, 031044), with r²SCAN+rVV10's static polarisabilities and the far atoms' potentials.", "lab_check_and_known_error": "This kind missed its lab check for levels, sites and ionisation energies, and passed it for the type of doping. The levels were measured by tunnelling in Mo and W dichalcogenides on substrates, while these sheets are free, and are themselves uncertain by 0.1 to 0.35 eV. With spin–orbit shifts added, HSE06's one-electron levels missed 21 measured depths by 0.30 eV on average (14% of the gap, against a mark of 10%), mostly by being shallower, and ordered 87% of clearly different pairs rightly. Its charge transition levels missed 12 by 0.29 eV (15%), the screened hybrid's by 0.27 (14%), and both ordered only 55% rightly. HSE06 had the measured type of doping in 24 of 26 cases, and the site, shape or spin in 10 of 14, some of them measured on thicker crystals, and two hosts' ionisation energies missed by 3% on average. Before doubtful measurements were set aside those were 25 of 29, 10 of 15 and, for three hosts, 6%. No formation energy was checked against a measurement. In r²SCAN+rVV10, and mostly in Mo and W dichalcogenides, a cell about twice as large moved formation energies and levels by 0.02 eV on average (under 1% of the mean energy or gap), though a shallow carrier's can move by 0.2. In that functional VASP repeated 49 formation energies to 0.02 eV on average (0.7% of their mean size), and 99 levels to under 0.01 eV (0.3% of the gap). In 59 cases from across this kind, a search with three times the starts found an HSE06 state that was over 0.1 eV lower (4% of a typical gap) at 10 of 195 charges, by up to 0.85 eV, though at none in a Mo or W dichalcogenide.", "definitions": "A defect counts as named while its guests stay near their sites and no other atom leaves its own by most of a bond. Other defects of the same atoms, such as swaps, weren't searched in full. Charge transition levels are thermodynamic, between the lowest shapes and spins found at each charge, and include the weakly screened energy of charging a sheet in vacuum. Of the band gaps, only the screened hybrid's and G₀W₀'s have that energy too, so a level just beyond another method's edge (a negative depth) can be inside a free sheet's gap. The screened hybrid's depths can be a few tenths of an eV too large, as its gap is mostly wider than G₀W₀'s and lacks spin–orbit coupling. A substrate or a dielectric would narrow the gap, and make donors and acceptors shallower. A carrier spreads over the cell if its mean weight on the outer half of the atoms is over 60% of that on all. A charge that is only such a carrier isn't counted, and a method that doesn't hold a charge has no value for its levels. A defect that is positive at mid-gap acts as a donor, and one that is negative as an acceptor, while a neutral one may still be a deep trap. There two charges are given where a level lies within 0.1 eV, and a neutral defect's spread carrier counts as given up. The screening length is 2π times the in-plane polarisability. One-electron levels are Kohn–Sham eigenvalues above that method's valence band, aligned by the far atoms with no charge correction. They're among the ten bands on either side of the last filled one, less those that spread over the cell. Without spin or spin–orbit coupling each holds two electrons. HSE06's solid reservoirs have r²SCAN+rVV10's cells, which are scaled to its own minimum unless they hold layers, chains or molecules. In a limit that is rich in one of the host's elements, the monolayer sets the other's, and no further compound is considered. A method in which the monolayer is unstable against its elements has no such limits. Heights count from the bent sheet, and nearest atoms are in Å from the defect's middle, with z along the normal. Moments are Hirshfeld's. A small v is a vacancy.", "notes": ["HSE06 suits metals poorly, so its formation energies that rest on metallic Ru are less sure, though the levels don't rest on that. In HSE06, r²SCAN+rVV10 and rev-vdW-DF2 that metal has a cohesion of about 5.3, 6.7 and 7.2 eV an atom.", "At the charge +2, HSE06 didn't hold a further hole at the defect.", "In HSE06 the level to the charge -2 lies well inside the conduction band, and isn't listed."], "host_values": {"lattice_constants_Å": {"HSE06": [3.159], "r²SCAN+rVV10": [3.17], "rev-vdW-DF2": [3.173]}, "bonds_in_HSE06_Å": {"W–S": [2.4]}, "band_gap_eV": {"HSE06": 2.36, "screened hybrid": 2.93, "r²SCAN+rVV10": 1.97, "rev-vdW-DF2": 1.86, "r²SCAN+rVV10 with spin–orbit coupling": 1.71, "G₀W₀ from r²SCAN, on HSE06's structure": 2.7}, "valence_band_from_the_vacuum_eV": {"HSE06": -6.11, "screened hybrid": -6.43, "r²SCAN+rVV10": -5.95, "rev-vdW-DF2": -5.93, "r²SCAN+rVV10 with spin–orbit coupling": -5.72}, "static_screening_length_in_r²SCAN+rVV10_Å": 37.7, "formation_energy_eV_per_formula_unit": {"HSE06": -2.74, "r²SCAN+rVV10": -2.55, "rev-vdW-DF2": -2.49}}, "formation_energy_when_neutral_eV": {"from hcp Ru and α-S": {"HSE06": 4.33, "r²SCAN+rVV10": 4.9, "rev-vdW-DF2": 5.12}, "on the two limits": "They are lower bounds, since a guest's own compounds with the host's elements may form first, which can raise them by several eV.", "W-rich, with Ru from hcp Ru": {"HSE06": 2.96, "r²SCAN+rVV10": 3.63, "rev-vdW-DF2": 3.88}, "S-rich, with Ru from hcp Ru": {"HSE06": 4.33, "r²SCAN+rVV10": 4.9, "rev-vdW-DF2": 5.12}}, "charge_with_the_Fermi_level_at_mid_gap": {"HSE06": "0", "screened hybrid": "0", "r²SCAN+rVV10": "0", "rev-vdW-DF2": "0"}, "charges_stable_within_the_gap": {"HSE06": [1, 0, -1], "screened hybrid": [1, 0, -1]}, "charge_transition_levels": [{"transition": "(+1/0)", "from_the_vacuum_eV": {"HSE06": -5.83, "screened hybrid": -5.84, "r²SCAN+rVV10": -5.82, "rev-vdW-DF2": -5.89, "r²SCAN+rVV10 with spin–orbit coupling": -5.81}, "above_the_valence_band_eV": {"HSE06": 0.29, "screened hybrid": 0.59, "r²SCAN+rVV10": 0.13, "rev-vdW-DF2": 0.04, "r²SCAN+rVV10 with spin–orbit coupling": -0.09}, "below_the_conduction_band_eV": {"HSE06": 2.07, "screened hybrid": 2.34, "r²SCAN+rVV10": 1.84, "rev-vdW-DF2": 1.82, "r²SCAN+rVV10 with spin–orbit coupling": 1.8}}, {"transition": "(0/-1)", "from_the_vacuum_eV": {"HSE06": -3.91, "screened hybrid": -3.94, "r²SCAN+rVV10": -4.04, "rev-vdW-DF2": -4.38, "r²SCAN+rVV10 with spin–orbit coupling": -4.04}, "above_the_valence_band_eV": {"HSE06": 2.2, "screened hybrid": 2.49, "r²SCAN+rVV10": 1.91, "rev-vdW-DF2": 1.55, "r²SCAN+rVV10 with spin–orbit coupling": 1.68}, "below_the_conduction_band_eV": {"HSE06": 0.16, "screened hybrid": 0.44, "r²SCAN+rVV10": 0.06, "rev-vdW-DF2": 0.32, "r²SCAN+rVV10 with spin–orbit coupling": 0.03}}], "agreement_of_the_methods": "HSE06, r²SCAN+rVV10 and rev-vdW-DF2 agree on the sign of the formation energy from the elements, and span 0.79 eV, or 15% of the largest. HSE06, screened hybrid, r²SCAN+rVV10 and rev-vdW-DF2 agree on its charge at mid-gap. From the vacuum, the 4 functionals' (+1/0) levels span 0.07 eV, or 3% of HSE06's gap. From the vacuum, the 4 functionals' (0/-1) levels span 0.47 eV, or 20% of HSE06's gap.", "states": [{"charge": 1, "method": "HSE06", "net_spin_μB": 3, "structure": "One Ru lies 0.36 Å outwards from a site of S, with 3 W at 2.66 Å.", "largest_moments_μB": ["Ru 2.58"], "Bader_charges_e": ["Ru +0.25"], "one_electron_levels_in_the_gap_eV": {"HSE06": ["1.85 (×2): up, empty, 56% on W, 29% on S, 15% on Ru", "1.20 (×2): down, empty, 71% on Ru, 15% on W, 14% on S", "1.56: down, empty, 67% on Ru, 18% on W, 15% on S", "2.06 (×2): down, empty, 55% on W, 26% on S, 19% on Ru"], "r²SCAN+rVV10 with spin–orbit coupling": ["0.23: empty", "0.39: empty", "0.76: empty", "1.24: empty", "1.33: empty", "1.44: empty", "1.52: empty"]}, "charge_correction_eV": 0.85, "nearest_atoms": ["Ru 0.00 0.00 1.85", "W -1.56 0.90 -0.12", "W -0.01 -1.79 -0.12", "W 1.54 0.90 -0.12", "S 1.54 -2.66 1.50", "S 3.07 -0.01 1.50", "S -1.55 2.68 1.50", "S -3.10 -0.01 1.50", "S 1.52 2.68 1.50", "S -1.57 -2.67 1.50", "S -0.01 0.00 -1.70"]}, {"charge": 0, "method": "HSE06", "net_spin_μB": 2, "structure": "One Ru lies 0.36 Å outwards from a site of S, with 3 W at 2.65 (×2) and 2.67 Å.", "largest_moments_μB": ["Ru 1.92"], "Bader_charges_e": ["Ru +0.05"], "one_electron_levels_in_the_gap_eV": {"HSE06": ["2.28 (×2): up, empty, 63% on W, 26% on S, 11% on Ru", "0.19: down, filled, 62% on Ru, 22% on W, 16% on S"], "r²SCAN+rVV10 with spin–orbit coupling": ["0.35: filled", "1.43 (×2): empty", "1.62: empty", "1.67: empty"]}, "nearest_atoms": ["Ru 0.00 0.00 1.86", "W -1.57 0.91 -0.10", "W -0.02 -1.77 -0.11", "W 1.53 0.92 -0.11", "S 3.05 0.01 1.50", "S -3.09 0.01 1.51", "S 1.53 -2.65 1.50", "S -1.55 2.70 1.50", "S -1.57 -2.66 1.49", "S 1.52 2.70 1.50", "S -0.02 0.02 -1.68"]}, {"charge": -1, "method": "HSE06", "net_spin_μB": 1, "structure": "One Ru lies 0.27 Å outwards from a site of S, with 3 W at 2.56 and 2.62 (×2) Å.", "largest_moments_μB": ["Ru 1.11", "W -0.07", "W -0.07"], "Bader_charges_e": ["Ru -0.14"], "one_electron_levels_in_the_gap_eV": {"HSE06": ["0.08: up, filled, 50% on W, 29% on S, 21% on Ru", "0.14: up, filled, 59% on W, 24% on S, 17% on Ru", "0.54: up, filled, 59% on Ru, 24% on W, 16% on S", "0.74: up, filled, 57% on Ru, 25% on W, 18% on S", "0.96: down, filled, 63% on Ru, 21% on W, 16% on S", "1.14: down, filled, 65% on Ru, 20% on W, 15% on S"], "r²SCAN+rVV10 with spin–orbit coupling": ["0.16: filled", "0.61: filled", "0.76: filled", "0.95: filled", "1.14: filled"]}, "charge_correction_eV": 0.75, "nearest_atoms": ["Ru 0.00 0.00 1.78", "W 0.00 -1.75 -0.08", "W -1.59 0.93 -0.08", "W 1.59 0.93 -0.08", "S -1.56 -2.62 1.50", "S 1.56 -2.62 1.50", "S 1.56 2.71 1.51", "S -1.56 2.71 1.51", "S 3.11 0.03 1.50", "S -3.11 0.03 1.50", "S 0.00 0.05 -1.63"], "next_states_found": [{"higher_by_eV": {"HSE06": 0.3}, "net_spin_μB": 3, "structure": "One Ru lies 0.37 Å outwards from a site of S, with 3 W at 2.62 and 2.70 (×2) Å."}]}], "run_times": ["r²SCAN+rVV10 single point in our DFT code (48 atoms): 13 s on 4 vCPUs (AMD EPYC).", "r²SCAN+rVV10 rough relaxations of the search, up to eight in turn, in our DFT code, 16 runs (48 atoms): 79 to 1,443 s each on 4 vCPUs (AMD EPYC, Intel Xeon).", "relaxations with a learned potential, and not DFT (48 atoms): 8 s on one shared H100.", "relaxations with the learned potential PET-MAD, and not DFT (48 atoms): 72 s on 16 vCPUs (Intel Xeon).", "r²SCAN+rVV10 single point in our DFT code, 6 runs (108 atoms): 21 to 428 s each on 16 vCPUs (AMD EPYC, Intel Xeon).", "r²SCAN+rVV10 relaxation in our DFT code, 8 runs (108 atoms): 51 to 296 s each on 16 vCPUs (AMD EPYC, AMD EPYC 9755, Intel Xeon).", "HSE06 single point in our DFT code (108 atoms): 15 s on one H200.", "HSE06 relaxation in our DFT code, 4 runs (108 atoms): 337 to 1,011 s each on 16 vCPUs (AMD EPYC, Intel Xeon).", "HSE06 relaxation in our DFT code, 2 runs (108 atoms): 18 to 20 s each on one H100.", "HSE06 search for a lower electronic state in our DFT code, 4 runs (108 atoms): 27 to 81 s each on one H100.", "r²SCAN+rVV10 search for a lower electronic state in our DFT code, 4 runs (108 atoms): 305 to 2,371 s each on 16 vCPUs (Intel Xeon).", "screened hybrid single point in our DFT code (108 atoms): 20 s on one H200.", "screened hybrid single point with a search for a lower electronic state in our DFT code, 4 runs (108 atoms): 42 to 135 s each on one H100.", "rev-vdW-DF2 single point in our DFT code (108 atoms): 19 s on 16 vCPUs (AMD EPYC).", "rev-vdW-DF2 relaxation with a search for a lower electronic state in our DFT code, 4 runs (108 atoms): 124 to 711 s each on 16 vCPUs (AMD EPYC, Intel Xeon).", "r²SCAN+rVV10 spin–orbit single point in our DFT code (108 atoms): 9 s on one H200.", "r²SCAN+rVV10 spin–orbit single point with a search for a lower electronic state in our DFT code, 4 runs (108 atoms): 16 to 94 s each on one H100."]}